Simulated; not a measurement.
{"formula": "Pd4Ga3Al", "space_group": "R3", "property": "plasma frequency and Fermi velocity", "method": {"name": "r²SCAN", "program": "The DFT code and BoltzTraP2 26.3.1", "known_error": "In our tests on 28 metals, its plasma frequencies missed the measured ones by 13% in the median and were mostly too high, most of all in the magnets Fe and FeSn, at 1.7 and 2.6 times the measured."}, "notes": ["BoltzTraP2 interpolated the bands from 342 irreducible k-points. The sums over the Fermi surface are at 300 K, without spin–orbit coupling. The plasma frequency is Drude's, unscreened. All electrons are taken to have one mean free path λ, which isn't calculated. Correlations that make electrons heavier are left out."], "structure": {"cell": {"a": 6.919, "c": 8.475}, "sites": [["Pd", "3a", 0, 0, 0], ["Pd", "9b", 0.0255, 0.7626, 0.4759], ["Ga", "9b", 0.1017, 0.3932, 0.9096], ["Al", "3a", 0, 0, 0.7008]], "relaxed_in": "r²SCAN", "starting_structure": "a calculated one from the Open Quantum Materials Database"}, "values": {"plasma_frequency_eV": 4.41, "rms_fermi_velocity_1e5_m_per_s": 6.55, "resistivity_times_mean_free_path_1e-16_ohm_m2": 17.3, "lowest_plasma_frequency_eV": 4.29, "highest_plasma_frequency_eV": 4.46, "resistivity_times_mean_free_path_along_best_axis_1e-16_ohm_m2": 16.9, "resistivity_times_mean_free_path_along_worst_axis_1e-16_ohm_m2": 18.1}, "ground_state": {"method": "r²SCAN", "program": "dft", "energy_above_hull_meV_per_atom": 2, "magnetic_order": "none"}, "notes_on_the_results": {"notes": ["The plasma frequency is 4.46 eV in the ab plane and 4.29 along c, with a root mean square of 4.41. On their own k-mesh, these sums have 0.25 states per eV and atom at the Fermi level.", "The resistivity times λ is 16.9 × 10⁻¹⁶ Ω m² in the ab plane and 18.1 along c, with a harmonic mean of 17.3."]}, "run_times": {"this_property": ["r²SCAN single point with band energies (8 atoms, 432 k-points, bands at 120 k-points): 31 s on 4 vCPUs (AMD EPYC).", "r²SCAN single point with band energies, 2 runs (8 atoms, 432 k-points): 15 s (bands at 320 k-points) and 16 s (bands at 342 k-points) on 16 vCPUs (AMD EPYC).", "BoltzTraP2, band interpolation and Boltzmann transport, 2 runs (8 atoms, 4 bands): 7 s (120 irreducible k-points) and 8 s (342 irreducible k-points) on 4 vCPUs (Intel Xeon).", "Together these used 11 vCPU-minutes."]}}